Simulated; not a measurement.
{"formula": "La2ZnO4", "space_group": "C2/m", "property": "relaxed structure and formation energy", "method": {"name": "r²SCAN", "program": "dft", "known_error": "On oxides and halides in our tests, it missed measured formation enthalpies by 0.07 eV per atom and volumes by 1% on average. Its competing phases and elements may have used any of our builds. Put on one zero, their energies agreed within 0.13 meV per atom in nine of ten, but about one magnetic run in fifty ended in another state."}, "notes": ["A learned potential took the relaxation's first steps, and DFT finished it. No distortion of lower symmetry was looked for, except any that an order of spins or orbitals brings, so the crystal may be unstable against one.", "The hull is built from a list of measured and predicted phases of these elements, in the same method. Most of those were relaxed by a learned potential and then loosely by DFT, which in a few left the potential's cell as it was.", "A label such as La1 counts that element's sites, in the structure's order.", "The formation energy is relative to double hcp La, hcp Zn and O₂ molecules.", "The gap in r²SCAN is typically 20 to 30% too narrow, by our tests."], "values": {"formation_energy_eV_per_atom": -3.051, "energy_above_hull_meV_per_atom": 47, "cohesive_energy_eV_per_atom": 6.01, "band_gap_eV": 3.57, "gap_is_direct": false, "least_direct_gap_eV": 3.61, "density_g_per_cm3": 5.73, "volume_Å3_per_atom": 16.85, "magnetic_order": "none", "dimensions_of_bonding": 3, "is_polar": false, "nearest_neighbours_Å": {"Zn–O": 1.83, "La–O": 2.36}, "neighbours": {"La1": "7 O at 2.36 to 2.66 Å and 3 Zn (2 at 3.32 and 1 at 3.33 Å)", "La2": "7 O at 2.38 to 2.62 Å", "Zn": "4 O (1 at 1.83, 1 at 1.84 and 2 at 2.41 Å, the nearest two 156° apart) and 5 La (2 at 3.32, 1 at 3.33 and 2 at 3.38 Å)", "O1": "4 La (1 at 2.36, 2 at 2.38 and 1 at 2.39 Å)", "O2": "2 Zn at 2.41 Å and 4 La (1 at 2.53, 1 at 2.62 and 2 at 2.66 Å)", "O3 and O4": "1 Zn at 1.83 to 1.84 Å and 3 La at 2.39 to 2.58 Å"}, "shortest_distances_of_other_pairs_Å": {"La–La": 3.81, "Zn–Zn": 3.82}, "lowest_mixture_of_other_formulas": [{"formula": "La2O3", "space_group": "P-3m1", "share_of_atoms": 0.714, "formation_energy_eV_per_atom": -3.683, "structure_is_from": "the Materials Project"}, {"formula": "ZnO", "space_group": "P6_3mc", "share_of_atoms": 0.286, "formation_energy_eV_per_atom": -1.636, "structure_is_from": "the Materials Project"}], "energy_above_that_mixture_meV_per_atom": 47}, "structure": {"cell": {"a": 13.957, "b": 3.816, "c": 10.078, "beta": 118.47}, "sites": [["La", "4i", 0.1161, 0, 0.4512], ["La", "4i", 0.3482, 0, 0.1868], ["Zn", "4i", 0.341, 0, 0.7846], ["O", "4i", 0.0756, 0, 0.6561], ["O", "4i", 0.2588, 0, 0.3637], ["O", "4i", 0.2907, 0, 0.9221], ["O", "4i", 0.4447, 0, 0.7211]], "relaxed_in": "r²SCAN", "before_relaxation": {"source": "a guess, made by putting other elements into another crystal's structure, and relaxing or resizing it with learned potentials", "space_group": "C2/m", "cell": {"a": 13.884, "b": 3.832, "c": 10.038, "beta": 118.34}, "sites": [["La", "4i", 0.1177, 0, 0.4534], ["La", "4i", 0.3477, 0, 0.19], ["Zn", "4i", 0.3479, 0, 0.7939], ["O", "4i", 0.0752, 0, 0.6563], ["O", "4i", 0.2617, 0, 0.3674], ["O", "4i", 0.2915, 0, 0.9231], ["O", "4i", 0.4456, 0, 0.7219]]}}, "notes_on_the_results": {"notes": ["Through its 7 O, La1 shares edges with 9 La and 3 Zn, and corners with 1 La and 2 Zn. Through its 7 O, La2 shares edges with 8 La and 2 Zn, and corners with 1 La and 2 Zn. Through its 4 O, Zn shares edges with 5 La, and corners with 4 La and 2 Zn (Zn–O–Zn 104°).", "Another structure of this formula, one from the Materials Project in space group Pnma, lies 10 meV per atom below the crystal. That structure has a formation energy of −3.061 eV per atom and 17.2 Å³ per atom, and is listed with 28 atoms in its primitive cell. On its own mesh of k-points, that structure's gap is 3.3 eV in r²SCAN.", "The relaxed crystal is itself among the listed phases, one built by analogy with a form of La₂HgO₄.", "No moments survive from a start with parallel spins.", "The band gap is indirect, from the zone-boundary point k = (0, 0, 0.5) to Γ. The least direct gap lies at Γ. Here k is in the reciprocal axes of the conventional cell."]}, "run_times": {"relaxation_and_ground_state": ["The learned potential PET-MAD, first guess at the structure, which DFT may not use (14 atoms): 12 s on 4 vCPUs (AMD EPYC).", "r²SCAN single point (14 atoms, 48 k-points, spin-polarised): 13 s on 4 vCPUs (AMD EPYC).", "r²SCAN single point (14 atoms, 200 k-points): 7 s on 16 vCPUs (AMD EPYC).", "r²SCAN relaxation (14 atoms, 48 k-points, 7 steps): 8 s on 16 vCPUs (AMD EPYC).", "r²SCAN single point with band energies (14 atoms, 48 k-points, bands at 90 k-points): 8 s on 16 vCPUs (AMD EPYC).", "r²SCAN single point with band energies, 2 runs (14 atoms, 48 k-points): 7 s (bands at 15 k-points) and 15 s (bands at 36 k-points) on 4 vCPUs (AMD EPYC).", "Together these used 9.3 vCPU-minutes."]}}